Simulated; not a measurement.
{"formula": "TiTaB3", "space_group": "Cmcm", "property": "Bader charges", "method": {"name": "r²SCAN, with Bader's analysis of the density", "program": "our DFT code", "known_error": "In our tests on over 100 crystals, our DFT code's and VASP's mean charges of an element differed by 0.01 e in the median, and by about 0.3 e at most, in perchlorates, where our DFT code's match a calculation with all the electrons."}, "notes": ["Sites are numbered by element in the order of the structure's list, and are given only where an element's atoms differ by 0.05 e or more.", "A Bader charge is not an oxidation state: in a salt it's usually smaller, and in an alloy it also counts how the atoms share the space.", "Our own script averages the atoms' charges, and gives any maximum of the density on a bond between two like atoms of a non-metal or metalloid to those atoms.", "Electrons between the atoms, as in an electride, count as an atom's unless the density has a maximum there.", "The values leave out spin–orbit coupling."], "structure": {"cell": {"a": 3.259, "b": 19.193, "c": 3.077}, "sites": [["Ti", "4c", 0, 0.0681, 0.25], ["Ta", "4c", 0, 0.7974, 0.25], ["B", "4c", 0, 0.3868, 0.25], ["B", "4c", 0, 0.4774, 0.25], ["B", "4c", 0, 0.6626, 0.25]], "relaxed_in": "r²SCAN", "starting_structure": "a calculated one from the Alexandria database"}, "values": {"mean_charges_e": {"Ti": 1.54, "Ta": 1.12, "B": -0.89}, "charges_of_unlike_sites_e": {"B1": -0.83, "B2": -0.75, "B3": -1.08}, "mean_basin_volumes_Å3": {"Ti": 8.4, "Ta": 12.8, "B": 9.0}}, "ground_state": {"method": "r²SCAN", "program": "our DFT code", "energy_above_hull_meV_per_atom": 16, "magnetic_order": "none"}, "run_times": {"this_property": ["Our DFT code, r²SCAN single point with Bader charges (10 atoms, 900 k-points): 28 s on 4 vCPUs (AMD EPYC)."]}}